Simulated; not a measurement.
{"material": "amorphous Hf₃₉Al₂₆Ba₂₁Y₁₄ oxide", "family": "amorphous high-κ oxides", "design": {"base": "Hf", "second": "Al", "second_percent": 26, "third": "Y", "third_percent": 14, "fourth": "Ba", "fourth_percent": 21, "nitrogen": 0}, "nominal_atomic_percent": {"Al": 10.04, "Ba": 8.11, "Hf": 15.06, "O": 61.39, "Y": 5.41}, "method": "One cell of this glass, which learned potentials quenched from the melt and DFT then relaxed. One cell's values scatter about the glass's. Springs kept the hot anions from pairing. So fast a quench leaves more disorder than a real glass has, and the composition may really crystallise or unmix. VASP then calculated the cells in r²SCAN+rVV10 at one k-point, without spin. A cell counts as relaxed if no force is over 0.15 eV/Å. A learned potential proposes how the ions follow a strain or a field, and directions in which it slides are pinned. That can leave one cell's modulus a fifth too high. The moduli are Voigt's averages, an upper bound. Neighbours are counted within 1.32 times the cation's usual distance to its three nearest anions, and their means are over the cations. The mean bond length averages each kind of bond's median. The formation energy is from the elements' crystals and molecules, whose runs had their own cutoff and k-meshes, with no correction. The electrons' responses are plain r²SCAN's. The spectrum is of independent electrons on a finer mesh, with the empty bands raised by HSE06's shift. Tauc's line is fitted where α is 30,000 to 200,000 per cm, and no gap is given where it ends well below the cells' lowest transitions. The index is at 633 nm, from ε∞ in a finite field, with that spectrum's dispersion.", "check_against_measurements": {"summary": "Against measurements on dense films and bulk glasses of oxides and oxynitrides, this method's mean error, and its root-mean-square error in a change, were: density 1% low and 5% (45 cases); Young's modulus 18% low and 21% (29 cases); index 1% high and 3% (34 cases); dielectric constant κ 3% low and 37% (76 cases); Tauc gap 13% low and 23% (31 cases, and 1 with no value). Over amorphous materials of all sorts, they were 1% high and 2% for 50 bond lengths, and 1% high and 13% for 53 coordination numbers. No formation energy or thermal conductivity was compared.", "properties": {"density": {"bar": "met", "least_change_taken_as_resolved": "12%"}, "Young's modulus": {"bar": "missed, with an error in a change of 21% (23% among films), against a bar of 11% and 64% for predicting no change", "least_change_taken_as_resolved": "26%"}, "refractive index": {"bar": "missed, with an error in a change of 4.1% among films, against a bar of 3.5% and 19% for predicting no change", "least_change_taken_as_resolved": "7%"}, "dielectric constant κ": {"bar": "missed, with an error in a change of 37% (45% among films), against a bar of 15% and 90% for predicting no change", "least_change_taken_as_resolved": "57%"}, "Tauc gap": {"bar": "missed, with an error in a change of 23%, against a bar of 9% and 39% for predicting no change", "least_change_taken_as_resolved": "26%"}, "mean bond length": {"bar": "missed, with an error in a change of 2.7% among films, against a bar of 2% and 22% for predicting no change", "least_change_taken_as_resolved": "4%"}, "mean coordination number": {"bar": "missed, with an error in a change of 13% (15% among films), against a bar of 10% and 69% for predicting no change", "least_change_taken_as_resolved": "17%"}}}, "atoms_in_the_cell": {"Al": 9, "Ba": 8, "Hf": 15, "O": 59, "Y": 5}, "density_g_per_cm3": 6.529, "youngs_modulus_gpa": 92.432, "mean_coordination": 6.081, "mean_bond_length_angstrom": 2.308, "formation_energy_ev_per_atom": -3.554, "bulk_modulus_gpa": 93.396, "shear_modulus_gpa": 34.617, "failures": [], "structure_from_the_learned_potential": {"cubic_cell_side_angstrom": 11.138, "positions_angstrom": {"Al": [[4.004, 1.609, 5.172], [6.553, 6.929, 5.293], [10.216, 3.432, 2.581], [1.548, 2.082, 6.131], [4.123, 4.45, 10.517], [0.327, 0.918, 8.543], [3.7, 9.63, 4.276], [0.52, 9.136, 3.946], [0.513, 5.019, 7.661]], "Ba": [[3.861, 7.07, 1.966], [8.127, 9.074, 3.199], [2.101, 9.948, 7.092], [7.462, 5.348, 1.548], [9.744, 8.059, 7.056], [5.35, 1.62, 9.412], [0.544, 9.532, 10.98], [6.417, 5.799, 8.535]], "Hf": [[7.282, 8.694, 10.571], [3.359, 4.008, 7.102], [8.583, 10.877, 8.545], [9.846, 5.995, 10.007], [1.991, 6.645, 5.355], [4.239, 2.83, 1.706], [4.205, 9.09, 9.856], [5.904, 10.08, 6.794], [1.866, 6.563, 9.738], [7.028, 2.45, 6.137], [4.508, 10.795, 1.376], [0.154, 6.249, 2.088], [8.902, 3.221, 8.659], [9.756, 0.859, 5.321], [5.185, 4.588, 4.483]], "O": [[7.189, 9.472, 8.313], [5.619, 1.421, 1.207], [3.633, 6.086, 10.572], [10.824, 8.174, 2.736], [4.31, 4.037, 8.827], [10.701, 10.661, 4.094], [8.068, 1.426, 9.508], [0.032, 1.021, 0.98], [10.605, 10.544, 8.731], [4.93, 2.205, 3.696], [4.336, 10.936, 5.381], [2.426, 8.433, 9.18], [9.113, 2.617, 6.481], [8.241, 6.554, 5.636], [2.072, 9.971, 3.556], [6.592, 0.745, 7.187], [3.065, 1.065, 1.771], [7.175, 7.95, 1.185], [4.827, 9.646, 2.925], [0.347, 0.975, 6.701], [7.814, 1.017, 4.78], [2.278, 1.794, 4.561], [7.052, 3.397, 7.889], [1.291, 3.541, 7.026], [8.545, 4.414, 10.171], [0.657, 4.812, 9.584], [9.754, 6.362, 0.77], [4.298, 4.573, 2.676], [5.642, 10.273, 10.837], [9.082, 10.625, 6.586], [9.906, 5.051, 3.297], [3.015, 3.313, 0.131], [10.614, 2.295, 3.928], [6.051, 6.321, 3.711], [1.308, 6.901, 0.541], [6.456, 8.675, 5.52], [5.015, 3.047, 6.025], [1.716, 6.44, 3.441], [8.0, 0.077, 2.017], [3.145, 1.875, 6.869], [4.449, 10.101, 8.141], [5.497, 3.918, 0.303], [3.4, 8.172, 5.223], [8.736, 2.832, 1.797], [0.366, 3.993, 1.518], [0.72, 8.366, 5.505], [5.582, 5.771, 6.2], [5.577, 7.756, 9.898], [1.759, 0.929, 9.483], [3.25, 4.94, 5.307], [9.819, 4.928, 7.873], [3.244, 9.524, 0.456], [8.749, 10.12, 10.501], [8.358, 7.253, 9.568], [10.546, 2.211, 9.282], [0.202, 5.782, 6.018], [7.179, 3.736, 4.51], [2.239, 5.819, 7.695], [11.132, 7.3, 9.112]], "Y": [[1.123, 0.857, 2.928], [7.113, 1.795, 2.9], [9.413, 4.806, 5.406], [9.039, 0.981, 0.446], [0.992, 2.717, 10.846]]}}, "structure_relaxed_by_dft": {"cubic_cell_side_angstrom": 11.12, "positions_angstrom": {"Al": [[3.995, 1.613, 5.164], [6.521, 6.905, 5.306], [10.212, 3.434, 2.587], [1.544, 2.094, 6.116], [4.124, 4.445, 10.496], [0.319, 0.919, 8.527], [3.712, 9.613, 4.28], [0.524, 9.122, 3.942], [0.511, 5.016, 7.643]], "Ba": [[3.875, 7.063, 1.952], [8.094, 9.049, 3.215], [2.086, 9.94, 7.084], [7.468, 5.333, 1.55], [9.717, 8.036, 7.049], [5.324, 1.618, 9.388], [0.504, 9.497, 10.961], [6.414, 5.786, 8.536]], "Hf": [[7.254, 8.688, 10.546], [3.362, 4.017, 7.079], [8.551, 10.866, 8.525], [9.825, 5.981, 9.987], [1.991, 6.636, 5.358], [4.237, 2.822, 1.692], [4.187, 9.082, 9.838], [5.894, 10.069, 6.782], [1.867, 6.549, 9.716], [7.014, 2.438, 6.125], [4.491, 10.776, 1.372], [0.173, 6.239, 2.092], [8.875, 3.212, 8.64], [9.744, 0.851, 5.321], [5.171, 4.576, 4.463]], "O": [[7.168, 9.446, 8.298], [5.614, 1.409, 1.194], [3.64, 6.083, 10.547], [10.809, 8.165, 2.725], [4.308, 4.03, 8.808], [10.688, 10.642, 4.087], [8.042, 1.44, 9.496], [0.03, 1.012, 0.975], [10.582, 10.529, 8.707], [4.923, 2.213, 3.689], [4.353, 10.929, 5.373], [2.414, 8.423, 9.164], [9.096, 2.595, 6.495], [8.203, 6.512, 5.665], [2.082, 9.961, 3.573], [6.631, 0.73, 7.201], [3.056, 1.071, 1.768], [7.144, 7.932, 1.183], [4.832, 9.631, 2.923], [0.342, 0.981, 6.687], [7.797, 1.013, 4.773], [2.274, 1.803, 4.546], [7.027, 3.397, 7.872], [1.294, 3.542, 7.03], [8.524, 4.405, 10.162], [0.666, 4.806, 9.56], [9.753, 6.35, 0.771], [4.297, 4.572, 2.654], [5.634, 10.252, 10.82], [9.066, 10.587, 6.565], [9.893, 5.055, 3.287], [3.021, 3.298, 0.11], [10.589, 2.3, 3.937], [6.038, 6.311, 3.716], [1.319, 6.885, 0.54], [6.446, 8.651, 5.521], [5.014, 3.035, 6.015], [1.728, 6.44, 3.435], [8.01, 0.077, 2.023], [3.143, 1.879, 6.853], [4.44, 10.096, 8.126], [5.499, 3.913, 0.3], [3.407, 8.165, 5.237], [8.736, 2.836, 1.794], [0.392, 3.973, 1.53], [0.717, 8.346, 5.499], [5.534, 5.747, 6.202], [5.561, 7.749, 9.858], [1.763, 0.927, 9.457], [3.237, 4.922, 5.268], [9.802, 4.927, 7.871], [3.224, 9.517, 0.459], [8.721, 10.113, 10.476], [8.34, 7.243, 9.562], [10.52, 2.204, 9.279], [0.197, 5.767, 6.0], [7.179, 3.727, 4.497], [2.239, 5.832, 7.655], [11.117, 7.29, 9.099]], "Y": [[1.113, 0.863, 2.923], [7.115, 1.796, 2.889], [9.394, 4.779, 5.395], [9.023, 1.0, 0.438], [0.998, 2.701, 10.83]]}}, "run_times": ["melt and quench on the learned potential PET-MAD-S 1.6 (with VASP's single points, to correct its pressure), 6 runs (96 to 101 atoms): 6,519 to 8,023 s each on 4 vCPUs (AMD EPYC).", "r²SCAN+rVV10 relaxation in VASP, 6 runs (96 to 101 atoms): 457 to 1,243 s each on 16 vCPUs (AMD EPYC, Intel Xeon).", "r²SCAN response to a field in VASP, 4 runs (96 to 101 atoms): 1,856 to 2,428 s each on 16 vCPUs (AMD EPYC).", "r²SCAN+rVV10 force constants in VASP, 4 runs (96 to 101 atoms): 488 to 931 s each on 16 vCPUs (AMD EPYC, Intel Xeon).", "r²SCAN+rVV10 elastic constants in VASP, 6 runs (96 to 101 atoms): 874 to 1,588 s each on 16 vCPUs (AMD EPYC).", "HSE06 levels in VASP, 4 runs (96 to 101 atoms): 303 to 387 s each on 16 vCPUs (AMD EPYC).", "r²SCAN optical spectrum in VASP, 4 runs (96 to 101 atoms): 730 to 919 s each on 16 vCPUs (AMD EPYC, Intel Xeon)."]}